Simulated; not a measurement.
{"property": "migration barrier of a dopant or an impurity", "host": "Cu2O", "host_structure": "cuprite", "guest": "Ti", "defect": "interstitial Ti", "charge": 2, "unpaired_electrons": 0, "choice_of_charge": "A rough first look in r²SCAN tried the charges +4, +3 and +2. This one was taken as the lowest of those over part of the gap. It needn't be the stable one at a given Fermi level.", "definition": "The highest point of the lowest path that was found on which the guest can travel without end in at least one direction, counted from the defect's lowest form (a form is a relaxed local minimum), at a fixed charge and spin. As for diffusion in equilibrium, the path needn't pass through that form, though a guest that starts there has to get out of it first. The guest may take a host atom's site while that atom stays beside it (within 3.3 Å for the lowest form, unless the path has a lower one, and about 4.7 Å on the way, or 0.3 Å more in the larger cell). It leaves out the energy to form the defect, and any trapping at others.", "method": "Plane-wave PAW DFT in our DFT code, on the host's r²SCAN lattice, with the supercell fixed and all atoms free. Forms were relaxed from many starts and joined by climbing-image elastic bands, in r²SCAN at 420 eV, in 96 sites with one mean-value k-point. The search then went on from its low forms and hops in 192 sites with one mean-value k-point. In all it took 249 relaxations and 250 bands in r²SCAN. r²SCAN's barrier is from single points on the deciding structures, at 520 eV with 2×2×2 k-points. HSE06's adds to each of those the change from r²SCAN to HSE06 in the 96-site cell, where both relaxed the forms and the bands. HSE06 had no search of its own. The barrier has no spin polarisation. Single points at 420 eV, with the searches' k-points, then tested the lowest form and the highest saddle against r²SCAN's triplet and, if that lay under 2.5 eV above, against a start with opposite spins. Warnings about magnetism can come from those. A charged cell has a uniform background, and no correction, which would nearly cancel in a barrier. There is no zero-point, thermal, spin–orbit or added dispersion term.", "known_errors": "Against measured barriers of interstitials, r²SCAN missed 13 in covalent semiconductors, mostly silicon, by 0.11 eV on average (at worst 0.75 too low); 5 of H, Li and He in TiO₂, SnO₂ and In₂O₃ by 0.42 eV on average (at worst 1.15 too low); and 10 loosely measured ones, most in nitrides, by 0.43 eV on average (at worst 1.15 too low). HSE06 did about as well. None was of a halogen or in HfO₂, ZrO₂ or Al₂O₃, and a measured barrier can include trapping or be along a harder direction. The search can miss a lower form or path. A second one, with other random starts and twice the effort, moved 3 of 97 barriers by over 0.1 eV. VASP, on the same structures, came within 0.02 eV of 18 r²SCAN barriers of closed-shell defects in hosts with a gap, on average, and 0.11 at worst.", "doubts": ["Some of these results are doubtful; see the notes after them."], "migration_barrier_eV": {"r2SCAN": 0.69, "HSE06": 1.13}, "r2SCAN_barrier_is_for_travel": "in all three dimensions", "directions": {"about": "These are r²SCAN's as relaxed, and those by extent count from form A. Directions and planes are in the conventional cell, and stand for their equivalents, which together may span more dimensions than one path does. All but the lowest had a lighter search, and so are upper bounds.", "r2SCAN_barriers_by_extent_of_travel_eV": {"in all three dimensions": 0.71}}, "path": {"about": "Structures and energies here are r²SCAN's as relaxed, before the final single points, and energies count from form A. A letter stands for all of a form's copies by symmetry, and a hop may be taken either way. Up to five of the lowest forms are listed, with those on the path. Other atoms than those named may lie well off their sites.", "forms": {"A": {"r2SCAN_energy_eV": 0.0, "is": "Ti between the sites, with a displaced Cu atom 3.8 Å from it. Nearest to the guest are 4 O at 1.72 to 1.95 Å."}, "B": {"r2SCAN_energy_eV": 0.0, "is": "Ti between the sites, with a displaced Cu atom 4.7 Å from it. Nearest to the guest are 4 O at 1.72 to 1.95 Å."}, "C": {"r2SCAN_energy_eV": 0.01, "is": "Ti between the sites, with a displaced Cu atom 3.7 Å from it. Nearest to the guest are 4 O at 1.75 to 1.95 Å."}, "D": {"r2SCAN_energy_eV": 0.03, "is": "Ti between the sites, with a displaced Cu atom 4.1 Å from it. Nearest to the guest are 4 O at 1.78 to 1.94 Å."}, "E": {"r2SCAN_energy_eV": 0.07, "is": "Ti between the sites, with a displaced Cu atom 4.4 Å from it. Nearest to the guest are 4 O at 1.76 to 1.95 Å."}, "F": {"r2SCAN_energy_eV": 0.12, "is": "Ti between the sites, with a displaced Cu atom 3.8 Å from it. Nearest to the guest are 4 O at 1.73 to 1.95 Å."}, "G": {"r2SCAN_energy_eV": 0.14, "is": "Ti 0.9 Å from a site of Cu, with a displaced O atom 1.7 Å from it, and a host atom on another element's site. Nearest to the guest are 4 O at 1.73 to 2.02 Å."}, "H": {"r2SCAN_energy_eV": 0.15, "is": "Ti between the sites, with a displaced Cu atom 3.2 Å from it. Nearest to the guest are 4 O at 1.74 to 1.93 Å."}, "I": {"r2SCAN_energy_eV": 0.19, "is": "Ti between the sites, with a displaced Cu atom 3.2 Å from it. Nearest to the guest are 4 O at 1.77 to 1.95 Å."}, "J": {"r2SCAN_energy_eV": 0.2, "is": "Ti 0.8 Å from a site of Cu, with a displaced Cu atom 3.1 Å from it. Nearest to the guest are 4 O at 1.76 to 1.96 Å."}, "K": {"r2SCAN_energy_eV": 0.21, "is": "Ti 1.0 Å from a site of Cu, with a displaced O atom 1.7 Å from it, and a host atom on another element's site. Nearest to the guest are 4 O at 1.73 to 2.02 Å."}, "L": {"r2SCAN_energy_eV": 0.32, "is": "Ti 0.9 Å from a site of Cu, with a displaced Cu atom 3.0 Å from it. Nearest to the guest are 4 O at 1.72 to 1.95 Å."}, "M": {"r2SCAN_energy_eV": 0.63, "is": "Ti 0.4 Å from a site of Cu, with a displaced Cu atom 4.4 Å from it. Nearest to the guest are 3 O at 1.74 to 1.92 Å."}, "N": {"r2SCAN_energy_eV": 0.65, "is": "Ti on a site of Cu, with a displaced Cu atom 3.6 Å from it. Nearest to the guest are 1 O at 1.69 Å and 2 O at 1.93 Å."}}, "hops": [{"hop": 1, "between": ["H", "F"], "largest_moves": "Cu by 0.9 Å and Cu by 0.8 Å", "r2SCAN_energies_along_it_eV": [0.15, 0.16, 0.24, 0.29, 0.21, 0.12]}, {"hop": 2, "between": ["F", "D"], "largest_moves": "Cu by 1.9 Å and Cu by 1.3 Å", "r2SCAN_energies_along_it_eV": [0.12, 0.14, 0.23, 0.3, 0.32, 0.28, 0.08, 0.03]}, {"hop": 3, "between": ["D", "B"], "largest_moves": "Cu by 1.2 Å, Cu by 1.2 Å, Cu by 1.1 Å and Cu by 1.0 Å", "r2SCAN_energies_along_it_eV": [0.03, 0.08, 0.2, 0.26, 0.22, 0.15, 0.0, -0.02]}, {"hop": 4, "between": ["B", "A"], "largest_moves": "Cu by 1.1 Å and Cu by 1.0 Å", "r2SCAN_energies_along_it_eV": [0.0, 0.08, 0.16, 0.05, 0.01]}, {"hop": 5, "between": ["A", "C"], "largest_moves": "Cu by 2.1 Å, Cu by 1.9 Å and Cu by 1.9 Å", "r2SCAN_energies_along_it_eV": [0.01, 0.06, 0.14, 0.1, 0.1, 0.13, 0.12, 0.07, 0.09, 0.01]}, {"hop": 6, "between": ["C", "N"], "largest_moves": "Ti by 1.3 Å, Cu by 1.1 Å and O by 1.0 Å", "r2SCAN_energies_along_it_eV": [0.01, -0.02, 0.04, 0.27, 0.71, 0.66, 0.65], "is_the_highest": true}, {"hop": 7, "between": ["C", "I"], "largest_moves": "Cu by 1.7 Å", "r2SCAN_energies_along_it_eV": [0.01, -0.01, 0.15, 0.21, 0.19, 0.18]}, {"hop": 8, "between": ["I", "L"], "largest_moves": "Cu by 2.7 Å, Cu by 1.1 Å and Cu by 1.0 Å", "r2SCAN_energies_along_it_eV": [0.19, 0.23, 0.3, 0.39, 0.4, 0.46, 0.53, 0.48, 0.4, 0.32]}, {"hop": 9, "between": ["K", "L"], "largest_moves": "O by 1.6 Å, Cu by 1.4 Å, O by 1.2 Å, Cu by 1.0 Å and Ti by 0.7 Å", "r2SCAN_energies_along_it_eV": [0.21, 0.35, 0.45, 0.53, 0.59, 0.59, 0.56, 0.5, 0.38, 0.32]}, {"hop": 10, "between": ["E", "K"], "largest_moves": "Cu by 1.5 Å, O by 1.1 Å, Cu by 1.1 Å and Ti by 0.6 Å", "r2SCAN_energies_along_it_eV": [0.07, 0.12, 0.21, 0.34, 0.25, 0.22]}, {"hop": 11, "between": ["M", "E"], "largest_moves": "Ti by 0.8 Å, Cu by 0.8 Å, O by 0.8 Å and O by 0.7 Å", "r2SCAN_energies_along_it_eV": [0.63, 0.68, 0.26, 0.12, 0.07]}, {"hop": 12, "between": ["M", "D"], "largest_moves": "Ti by 1.0 Å and O by 0.8 Å", "r2SCAN_energies_along_it_eV": [0.63, 0.68, 0.24, 0.1, 0.07, 0.03]}, {"hop": 13, "between": ["H", "H"], "largest_moves": "Cu by 1.2 Å, Cu by 1.2 Å, Cu by 1.2 Å, Cu by 1.2 Å and Ti by 0.9 Å", "r2SCAN_energies_along_it_eV": [0.15, 0.21, 0.52, 0.48, 0.53, 0.38, 0.21, 0.17]}], "a_sequence_of_hops_that_repeats": [1, 2, 3, 4, 5, 6, 6, 7, 8, 9, 10, 11, 12, 3, 4, 5, 6, 6, 5, 4, 3, 2, 1, 13], "at_the_highest_saddle": "Nearest to the guest are 3 O at 1.70 to 1.91 Å."}, "r2SCAN_as_relaxed_by_sites_in_the_supercell_eV": {"96": 0.76, "192": 0.71, "96, for the larger cell's form and saddle": 0.73}, "structures": {"about": "The cells are the host's r²SCAN ones. The atoms are those within 4.5 Å of the guest, in Å from it, as r²SCAN relaxed them. The saddle needn't lie beside the lowest form.", "space_group": "Pn-3m (224)", "conventional_cell_ang": [[4.246, 0.0, 0.0], [0.0, 4.246, 0.0], [0.0, 0.0, 4.246]], "supercell_ang": [[8.491, 8.491, 8.491], [-8.491, 8.491, -8.491], [-8.491, 8.491, 8.491]], "lowest_form": ["Ti 0.00 0.00 0.00", "O -1.24 -1.16 -0.27", "O 1.56 -1.07 0.05", "O -0.33 0.74 1.76", "O -0.27 0.99 -1.66", "Cu 0.72 2.42 -0.97", "Cu 0.76 -2.45 -1.06", "Cu -1.16 2.39 1.15", "Cu 2.82 -0.12 -0.93", "Cu 0.56 -0.07 -2.97", "Cu -2.99 -0.39 -0.62", "Cu -1.63 -0.09 2.87", "Cu -2.37 -2.28 1.09", "Cu 0.58 1.79 3.01", "Cu 2.54 -2.22 1.12", "Cu -1.51 1.84 -2.79", "Cu 2.77 2.14 1.17", "Cu -3.33 1.33 1.14", "O -0.82 -3.13 1.98", "O 1.79 3.36 0.19", "Cu 0.33 -2.28 3.13", "O -0.54 -3.43 -2.01", "O -2.68 3.02 0.07", "Cu -1.61 -2.34 -3.02", "Cu 2.60 -0.19 3.23", "O 3.66 0.90 2.19", "Cu 0.35 -4.25 1.08", "Cu -3.77 2.04 -1.15", "O 3.86 0.97 -1.99", "Cu 2.67 1.94 -2.99", "Cu 0.57 4.29 1.22"], "highest_saddle": ["Ti 0.00 0.00 0.00", "O 0.44 1.24 1.08", "O 0.46 -1.44 1.14", "O -1.49 0.83 -0.87", "Cu 1.64 -0.05 -2.02", "O 2.43 1.03 -0.78", "Cu -0.59 2.05 -1.97", "Cu 1.58 -2.45 0.09", "Cu 1.71 -0.63 2.40", "Cu 1.35 2.80 0.00", "Cu -0.52 -2.29 -2.06", "Cu -2.60 -0.18 -1.95", "Cu -2.57 2.00 0.12", "O 0.56 -1.16 -3.04", "Cu -0.60 -2.41 2.27", "Cu -2.52 0.01 2.25", "Cu -2.63 -2.26 0.11", "Cu -0.67 2.72 2.15", "Cu 3.59 -0.07 0.17", "O -1.42 1.15 3.18", "Cu 1.69 2.29 2.33", "O -1.62 -3.33 -1.01", "O -3.57 -1.14 1.23", "Cu -0.51 -0.13 -4.14", "Cu -0.48 0.00 4.27", "O 2.64 0.79 3.32", "O 0.50 3.12 -3.00", "Cu -0.48 4.38 0.36", "O 2.69 -3.40 -1.01", "Cu -0.58 -4.42 0.07", "Cu 3.54 2.02 -1.88"]}, "notes_on_the_results": {"doubts": ["At the lowest form or the saddle a carrier is only weakly bound, and spreads over much of the supercell.", "The lowest form's or the saddle's largest moves, in the smaller cell and then in HSE06, add up to over 0.8 Å, so HSE06's value is less sure.", "At the highest saddle the closed shell isn't the lowest electronic state. With opposite spins free to part, and no net moment, a single point is lower in HSE06, at its own highest saddle in the smaller cell, by 0.17 eV. The barrier as calculated is the closed shell's, and so may be too high, though another hop, which wasn't tested, could limit its fall."]}, "warnings_in_any_run_including_those_set_aside": {"cutoff_below_recommended": "The cutoff of 420 eV is below the recommended 500 eV.", "changed_orbitals": "An atom's p, d or f electrons moved to other orbitals or atoms between two SCF runs.", "neb_end_point": "The first end point has a residual force of 0.276 eV/Å, so the barrier from this end point is underestimated.", "barrier_in_doubt": "The path is highest at an end point, so it has no barrier, to the accuracy of force_tolerance.", "lost_moment": "An atom or the cell lost its initial magnetic moment.", "gap_may_close": "The band gap may be spurious or overestimated because this calculation uses exact exchange with too few k-points."}, "run_times": ["a first look at one charge, with several r²SCAN relaxations side by side, in our DFT code (97 atoms): 1,090 s on 16 vCPUs (AMD EPYC).", "a stretch of the search, which is many r²SCAN relaxations and elastic bands, in our DFT code, 20 runs (97 to 193 atoms): 4,206 to 6,779 s each on 16 vCPUs (AMD EPYC).", "r²SCAN single point, in our DFT code, 2 runs (97 atoms): 38 to 41 s each on 16 vCPUs (AMD EPYC).", "r²SCAN single point, at the higher cutoff and on the finer mesh, in our DFT code, 8 runs (193 atoms): 268 to 427 s each on 16 vCPUs (AMD EPYC).", "relaxations in r²SCAN and then in HSE06, in our DFT code, 3 runs (97 atoms): 161 to 219 s each on 16 vCPUs (AMD EPYC).", "elastic bands in r²SCAN and then in HSE06, with their ends' relaxations, in our DFT code, 5 runs (97 atoms): 905 to 2,079 s each on 16 vCPUs (AMD EPYC).", "HSE06 single point, in our DFT code (97 atoms): 156 s on 16 vCPUs (AMD EPYC).", "r²SCAN single points that test a closed shell against spin-polarised states, in our DFT code (193 atoms): 840 s on 16 vCPUs (AMD EPYC).", "r²SCAN and HSE06 single points that test a closed shell against spin-polarised states, in our DFT code, 2 runs (97 atoms): 798 to 818 s each on 16 vCPUs (AMD EPYC)."]}